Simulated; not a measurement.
{"formula": "Ba2Au2BiAs", "space_group": "P-6m2", "property": "band gap", "method": {"name": "HSE06, without phonons or spin–orbit coupling, but for the values that name the coupling", "program": "dft", "known_error": "In our tests HSE06 closed several narrow gaps, of up to 0.3 eV, and an optical one of 0.75 eV. A zero can also be false where the real crystal has a lower symmetry."}, "caution": "The crystal's structure or ground state is in some doubt; see the notes after the results.", "values": {"band_gap_eV": 0.0, "band_gap_with_spin_orbit_eV": 0.0}, "structure": {"cell": {"a": 4.75, "c": 9.14}, "sites": [["Ba", "2g", 0, 0, 0.2364], ["Au", "1c", "1/3", "2/3", 0], ["Au", "1f", "2/3", "1/3", 0.5], ["Bi", "1d", "1/3", "2/3", 0.5], ["As", "1e", "2/3", "1/3", 0]], "relaxed_in": "r²SCAN+rVV10", "starting_structure": "a calculated one from the Open Quantum Materials Database"}, "ground_state": {"method": "r²SCAN+rVV10", "program": "dft", "energy_above_hull_meV_per_atom": 34, "band_gap_eV": 0.0, "band_gap_with_spin_orbit_eV": 0.0, "magnetic_order": "none"}, "notes_on_the_results": {"notes": ["The bands touch, cross or nearly do, so any gap is under 0.05 eV.", "The band edges aren't followed once the gap has closed, so how far the bands overlap or have crossed is unknown.", "When HSE06 is made self-consistent with spin–orbit coupling, any gap is still under 0.05 eV.", "The remaining notes are on the crystal's structure and ground state.", "The ground state's bands, in r²SCAN+rVV10, touch or overlap only slightly, and that functional can close a real gap.", "Spin–orbit coupling takes the ground state's density of states at the Fermi level from 0.06 to 0.10 per eV per atom."]}, "run_times": {"this_property": ["HSE06 single point with band energies, 3 runs (6 atoms, 108 k-points): from 24 s (bands at 3 k-points) to 40 s (bands at 15 k-points) on 16 vCPUs (AMD EPYC), summing to 99 s.", "HSE06+SOC single point with band energies (6 atoms, 108 k-points, bands at 4 k-points): 5.7 min on 16 vCPUs (AMD EPYC).", "Together these used 2.0 vCPU-hours."]}}